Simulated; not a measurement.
{"material": "GaN with Ca on 16.7% of the cation sites and Ti on 16.7% of the cation sites, as a (0001) film at +2% biaxial strain", "series": ["GaN with 8 X on cation sites and 8 Ti on cation sites, in a cell of 48 formula units, as a film at +2% strain: the element X changes", "GaN with n Ca on cation sites and n Ti on cation sites, in a cell of 48 formula units, as a film at +2% strain: the number n changes", "GaN with 8 Ca on cation sites and 8 Ti on cation sites, in a cell of 48 formula units, as a film: the strain changes", "GaN with 8 Ca on cation sites and 8 X on cation sites, in a cell of 48 formula units, as a film at +2% strain: the element X changes"], "method": "Plane-wave PAW DFT in our DFT code, with static nuclei, in a neutral periodic cell of 48 formula units, Ga32Ca8Ti8N48. Structures were searched with the learned potential PET-MAD, which also proposed the steps, and relaxed on r²SCAN+rVV10's forces at the k-point (¼, ¼, ¼). Values in r²SCAN, PBEsol and LDA are each relaxed again in that functional, on its own lattice, and HSE06's are single points on the r²SCAN+rVV10 structures. Energies, gaps and charges are taken on four k-points that include Γ, after a search for lower electronic states, which also tries spin in the main method, and in the others if the gap is narrow. A gap is between the last filled and the first empty level there, a defect's included. The smooth cutoff is centred at 570 eV, or 510 eV in HSE06. The film is a bulk cell with no surfaces, whose plane is held at this strain from the same composition's stress-free wurtzite phase (positive is tensile). Its height is free. The cations are in one fixed quasi-random arrangement. Coordinations are Hoppe's effective ones, with their weighted bond lengths. The layered structure is the wurtzite's own cell, relaxed with each column's mean buckling held at zero, so it needn't be a minimum. Two cells' levels are lined up by the mean electrostatic potential at their N atoms. There is no vibrational, surface or interface energy.", "known_errors": ["The checks against measurements give mean differences, for r²SCAN+rVV10 unless another method is named. Our marks were set beforehand. A value's is in brackets, and changes between compositions or stresses have to be within 50% of their size, with 80% going the right way.", "The lattice constant a, against AlScN and GaScN films: 0.8% off on 13 values (mark 1%); the changes are 31% off; 9 of 9 go the right way. This met our marks.", "The ratio c/a, against AlScN, AlBN, GaScN and ZnMgO films: 0.9% off on 20 values (mark 1.5%); the changes are 33% off; 12 of 12 go the right way. This met our marks.", "The HSE06 gap, against AlScN, AlBN, AlYN and ZnMgO films: 12% off on 13 values (mark 10%); the changes are 39% off; 7 of 8 go the right way. This missed our marks.", "The dopant's share past which rock salt is lower than wurtzite, against where it first appears in films: 33% off on 4 values (mark 25%). This missed our marks. It's 49% against 35 to 40% in AlScN, 37% against 58% in ZnMgO, and 19% against 30% in AlCrN.", "Other dopants weren't checked, nor the effects of vacancies or strain.", "VASP's r²SCAN+rVV10 differs by 1% on 7 energies (of 339 meV per formula unit on average).", "In undoped crystals, on 33 energies (of 350 meV per formula unit on average), the differences from the RPA are 3% for r²SCAN+rVV10, 5% for r²SCAN, 9% for PBEsol, 6% for LDA and 4% for HSE06.", "A doped cell's stress-free phases are searched twice, the second time harder. So a lower form may remain.", "Another quasi-random arrangement of the dopants changed 36 energies between phases by 5% on average, and 27 meV per formula unit at most."], "energy_over_the_wurtzite_phase_meV_per_formula_unit": {"layered hexagonal (held flat)": {"r²SCAN+rVV10": 284.4, "r²SCAN": 291.8, "PBEsol": 261.8, "LDA": 265.0, "HSE06": 300.7, "methods_agree_on_the_sign": "yes"}}, "lowest_of_these": {"r²SCAN+rVV10": "wurtzite", "r²SCAN": "wurtzite", "PBEsol": "wurtzite", "LDA": "wurtzite", "HSE06": "wurtzite"}, "changes": {"from": "GaN with Ca on 16.7% of the cation sites and Ti on 16.7% of the cation sites, as a (0001) film at 0% biaxial strain", "the layered hexagonal (held flat) phase's energy over the wurtzite phase's, in meV per formula unit": {"r²SCAN+rVV10": -95.6, "r²SCAN": -90.8, "PBEsol": -92.8, "LDA": -98.7, "HSE06": -93.3, "methods_agree_on_the_sign": "yes"}, "the wurtzite phase's gap, in eV": {"r²SCAN+rVV10": 0.0, "r²SCAN": 0.0, "PBEsol": 0.02, "LDA": 0.01, "HSE06": 0.02, "methods_agree_on_the_sign": "too close to tell"}, "the wurtzite phase's last filled and first empty levels, in eV": {"HSE06": [0.02, 0.04]}}, "phases": {"wurtzite": {"search": "PET-MAD relaxed 17 starts, of which 17 kept this phase, and r²SCAN+rVV10 refined 1.", "r²SCAN+rVV10": {"a_A": 3.366, "c_A": 5.148, "c_over_a": 1.53, "mean_u": 0.3914, "least_and_most_buckling_of_a_column_A": [0.18, 0.68], "volume_per_cation_site_A3": 25.25, "by_element": {"Ga": {"coordination": 3.9, "bond_A": 1.97, "bader_charge_e": 1.63}, "Ca": {"coordination": 4.1, "bond_A": 2.305, "bader_charge_e": 1.46}, "Ti": {"coordination": 3.8, "bond_A": 1.938, "bader_charge_e": 2.02}, "N": {"coordination": 3.5, "bond_A": 1.976, "bader_charge_e": -1.67}}, "mean_stress_in_the_plane_GPa": 5.5}, "r²SCAN": {"a_A": 3.373, "c_A": 5.166}, "PBEsol": {"a_A": 3.366, "c_A": 5.149}, "LDA": {"a_A": 3.335, "c_A": 5.095}, "gap_eV": {"r²SCAN+rVV10": 1.74, "r²SCAN": 1.75, "PBEsol": 1.49, "LDA": 1.45, "HSE06": 2.63}}, "layered hexagonal (held flat)": {"r²SCAN+rVV10": {"a_A": 3.366, "c_A": 4.753, "c_over_a": 1.412, "mean_u": 0.5, "least_and_most_buckling_of_a_column_A": [0.0, 0.0], "volume_per_cation_site_A3": 23.31, "by_element": {"Ga": {"coordination": 3.4, "bond_A": 1.922, "bader_charge_e": 1.66}, "Ca": {"coordination": 4.6, "bond_A": 2.246, "bader_charge_e": 1.42}, "Ti": {"coordination": 3.8, "bond_A": 1.938, "bader_charge_e": 2.04}, "N": {"coordination": 3.3, "bond_A": 1.945, "bader_charge_e": -1.68}}, "mean_stress_in_the_plane_GPa": -9.2}, "r²SCAN": {"a_A": 3.373, "c_A": 4.786}, "PBEsol": {"a_A": 3.366, "c_A": 4.75}, "LDA": {"a_A": 3.335, "c_A": 4.692}, "gap_eV": {"r²SCAN+rVV10": 1.25, "r²SCAN": 1.26, "PBEsol": 0.97, "LDA": 0.94, "HSE06": 2.07}, "last_filled_and_first_empty_levels'_shifts_from_the_wurtzite_phase_eV": {"HSE06": [0.25, -0.32]}}}, "r²SCAN+rVV10_structure_of_the_wurtzite_phase": {"cell_A": [[10.097, 0.0, 0.0], [0.0, 11.658, 0.0], [0.0, 0.0, 10.297]], "fractional_positions": {"Ga": "0.9975 0.0039 0.0008; 0.1710 0.2440 0.0029; 0.0033 0.1581 0.2513; 0.9946 0.0025 0.5035; 0.1614 0.2579 0.5037; 0.9984 0.1716 0.7505; 0.1589 0.4184 0.7475; 0.9835 0.6693 0.2568; 0.1592 0.9194 0.2527; 0.9971 0.4981 0.5067; 0.9937 0.6655 0.7424; 0.1565 0.9126 0.7505; 0.3311 0.1625 0.2604; 0.5065 0.4124 0.2619; 0.5070 0.2510 0.5019; 0.3350 0.5014 0.0143; 0.5047 0.7370 0.0027; 0.5104 0.9203 0.2584; 0.5188 0.7522 0.4995; 0.5086 0.9025 0.7519; 0.8386 0.2513 0.9980; 0.6691 0.1627 0.2558; 0.6718 0.9998 0.5071; 0.8358 0.2449 0.5014; 0.6725 0.1725 0.7464; 0.8363 0.4149 0.7466; 0.6632 0.4935 0.0026; 0.8292 0.9213 0.2589; 0.6758 0.4995 0.5010; 0.8320 0.7552 0.5090; 0.6742 0.6633 0.7485; 0.8401 0.9272 0.7503", "Ca": "0.1650 0.4095 0.2348; 0.3325 0.9919 0.9900; 0.3336 0.9921 0.4885; 0.3329 0.1618 0.7329; 0.5050 0.4234 0.7443; 0.3308 0.6880 0.7529; 0.6629 0.0112 0.9851; 0.8280 0.7558 0.9812", "Ti": "0.9970 0.4987 0.9934; 0.1583 0.7434 0.0128; 0.1511 0.7488 0.4904; 0.5009 0.2598 0.0085; 0.3389 0.6695 0.2437; 0.3251 0.5015 0.4965; 0.8315 0.4130 0.2469; 0.6707 0.6653 0.2520", "N": "0.9953 0.9963 0.1933; 0.1665 0.2205 0.1880; 0.0000 0.1663 0.4411; 0.1613 0.4254 0.4529; 0.0049 0.0085 0.6906; 0.1422 0.2644 0.6899; 0.0047 0.1709 0.9425; 0.1661 0.4185 0.9613; 0.9710 0.5119 0.1800; 0.1557 0.7444 0.2045; 0.9875 0.6606 0.4454; 0.1331 0.9010 0.4375; 0.9969 0.5018 0.6974; 0.1337 0.7580 0.6697; 0.0206 0.6501 0.9341; 0.1403 0.8915 0.9449; 0.3348 0.9924 0.2272; 0.5030 0.2493 0.2037; 0.3310 0.1922 0.4480; 0.5058 0.4232 0.4522; 0.3317 0.9639 0.7157; 0.5232 0.2439 0.6812; 0.3450 0.1912 0.9554; 0.4932 0.4200 0.9726; 0.3581 0.5126 0.2100; 0.5083 0.7472 0.2025; 0.3310 0.6722 0.4377; 0.5301 0.9049 0.4416; 0.3071 0.5015 0.6732; 0.5299 0.7477 0.6800; 0.3244 0.6662 0.9868; 0.5087 0.8824 0.9364; 0.6698 0.0028 0.2074; 0.8378 0.2511 0.1926; 0.6729 0.1666 0.4431; 0.8386 0.4127 0.4340; 0.6711 0.0032 0.6990; 0.8376 0.2523 0.6909; 0.6672 0.2042 0.9365; 0.8345 0.4186 0.9431; 0.6704 0.4957 0.1997; 0.8234 0.7530 0.2108; 0.6768 0.6624 0.4368; 0.8351 0.9177 0.4509; 0.6987 0.5103 0.6819; 0.8355 0.7547 0.7021; 0.6457 0.6431 0.9370; 0.8511 0.9365 0.9303"}}, "run_times": ["one phase's search with PET-MAD, and its r²SCAN+rVV10 relaxations in our DFT code, 2 runs (96 atoms): 151 to 298 s each on 8 vCPUs (AMD EPYC).", "one phase's r²SCAN+rVV10 relaxations in our DFT code as a clamped film, with starts and steps from PET-MAD (96 atoms): 269 s on 8 vCPUs (Intel Xeon).", "one route's r²SCAN+rVV10 relaxations and elastic bands in our DFT code, with starts and steps from PET-MAD (96 atoms): 882 s on 8 vCPUs (AMD EPYC 9755).", "r²SCAN+rVV10 single points in our DFT code, with a search for lower electronic states and Bader charges (96 atoms): 959 s on 8 vCPUs (AMD EPYC 9755).", "the phases, bands and saddle relaxed again in r²SCAN, in our DFT code, with steps from PET-MAD (96 atoms): 1,034 s on 8 vCPUs (AMD EPYC 9755).", "r²SCAN single points in our DFT code, with a search for lower electronic states (96 atoms): 380 s on 8 vCPUs (AMD EPYC 9755).", "the phases, bands and saddle relaxed again in PBEsol, in our DFT code, with steps from PET-MAD (96 atoms): 674 s on 8 vCPUs (AMD EPYC 9755).", "PBEsol single points in our DFT code, with a search for lower electronic states (96 atoms): 108 s on 8 vCPUs (AMD EPYC 9755).", "the phases, bands and saddle relaxed again in LDA, in our DFT code, with steps from PET-MAD (96 atoms): 772 s on 8 vCPUs (AMD EPYC 9755).", "LDA single points in our DFT code, with a search for lower electronic states (96 atoms): 90 s on 8 vCPUs (AMD EPYC 9755).", "HSE06 single points in our DFT code, with a search for lower electronic states (96 atoms): 74 s on one H100."]}